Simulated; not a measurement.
{"formula": "Ca2PtSnO6", "space_group": "P2_1/c", "property": "point defect", "of": {"defect": "V on Sn's site"}, "method": {"name": "r²SCAN supercell at one k-point, searched from several starting structures in PBEsol, relaxed in VASP, given its energies by single points in our DFT code, corrected for its size, and set against HSE06's band edges", "program": "VASP 6.6.1 for the supercells' structures, with our DFT code for their energies, our DFT code for the band edges and the permittivity, and pydefect 0.10.1 for the correction", "known_error": "Twenty-nine levels of Ti to Cu, nearly all in tetrahedral semiconductors, were 0.2 eV from measured ones on average, but both in gaps of over 3.5 eV were 0.8 too high; formation energies were 0.5 eV off for Schottky and Frenkel pairs, nearly all in halides, and a like calculation of neutral oxygen vacancies was 0.8 eV off. All those tests but the oxygen vacancies' had VASP's energies for the supercells, and not our DFT code's. The cells weren't relaxed again in our DFT code, which would usually change the energies only slightly. A capture's relaxation and emission peak are more sensitive to that."}, "notes": ["Charges from +1 to −1 were calculated, in a supercell of 80 atoms whose images lie 10.9 Å apart. There, at one mean-value k-point, away from Γ, VASP relaxed 14 defect structures with PBEsol, and then, with r²SCAN, the best at each charge that the defect held. A relaxation stops, often at its first step in the second functional, once it is predicted to gain under 4 meV more in the first or 8 meV in the second, and that gain is counted. One that runs out of steps may have up to 50 meV left. The size correction (after Kumagai and Oba) uses a static permittivity of 12.8 to 15.7 by axis.", "Where V has a partly filled d or f shell, its levels are less sure, since r²SCAN misplaces such a shell.", "Only the nearest neighbours are listed, so longer bonds may be left out. In such a compound of Pt, HSE06's gap may be too wide as well as too narrow, and the levels' depths err with it. The edges' error also passes into the formation energies of charged states, and of those with a shallow or localised carrier.", "The remaining notes are on the crystal's structure and ground state.", "In our tests on compounds of Rh, Ir, Pd, Pt or Au with oxygen or a halogen, the gap in r²SCAN was typically 30 to 50% narrower than HSE06's, which may itself be too wide."], "caution": "Some of these results are doubtful; see the notes after them.", "structure": {"cell": {"a": 5.456, "b": 5.64, "c": 9.451, "beta": 124.56}, "sites": [["Ca", "4e", 0.2319, 0.0589, 0.7487], ["Pt", "2a", 0, 0, 0], ["Sn", "2d", 0.5, 0, 0.5], ["O", "4e", 0.1398, 0.2014, 0.4462], ["O", "4e", 0.245, 0.6999, 0.4441], ["O", "4e", 0.3537, 0.0382, 0.2471]], "relaxed_in": "r²SCAN", "starting_structure": "a calculated one from the Alexandria database"}, "values": {"host_band_gap_eV": 2.76, "stable_charges": [1, 0, -1], "transition_levels": [{"charges": "+1/0", "above_valence_band_eV": 1.41, "below_conduction_band_eV": 1.35}, {"charges": "0/-1", "above_valence_band_eV": 2.14, "below_conduction_band_eV": 0.62}], "formation_energy_with_fermi_level_at_valence_band_top_eV": {"+1": -0.19, "0": 1.22, "-1": 3.36}, "formation_energy_with_fermi_level_in_mid_gap_eV": 1.19, "growth_for_these_energies": {"favours_the_defect": "most", "chemical_potentials_from_elements_at_0_K_eV": {"V": -7.15, "Sn": -3.53}, "in_equilibrium_with": ["the phases into which the crystal would decompose, in its place", "elemental Pt", "solid CaPtO₃ from the Materials Project", "solid CaSnO₃ from the Materials Project", "solid CaPt₃O₆ (structure by analogy)", "solid Ca₁₀V₆O₂₅ from the Materials Project"]}, "unpaired_electrons": {"+1": 0, "0": 1, "-1": 2}, "capture_of_a_carrier": {"charge_before": 0, "captures": "hole", "zero_phonon_line_eV": 1.41, "relaxation_energy_eV": 0.37, "mean_phonon_energy_meV": 66, "huang_rhys_factor": null, "classical_barrier_to_nonradiative_capture_eV": null, "emission_peak_if_radiative_eV": 1.03, "emission_width_at_300_K_eV": 0.4}}, "ground_state": {"method": "r²SCAN", "program": "our DFT code", "energy_above_hull_meV_per_atom": 37, "magnetic_order": "none"}, "notes_on_the_results": {"notes": ["Aligned by the mean electrostatic potential, HSE06's valence-band top lies 0.91 eV below r²SCAN's, and its conduction-band bottom 0.26 eV above r²SCAN's, whose gap is 1.59 eV with the supercell's settings. These values leave out spin–orbit coupling, which narrows the ground state's gap by 0.09 eV. Unless it is said below, a deep level stays put while those edges move, so its depth changes by that edge's shift.", "The formation energies and levels are from single points in our DFT code with r²SCAN, at the same k-point, on the structures that VASP relaxed: the perfect cell's and the defect's at charges of +1, 0 and −1. The elements' energies are our DFT code's too, as the chemical potentials are. The structures, the spins, the orbitals that decide which states count and the relaxation that follows a capture are VASP's. So are r²SCAN's own gap and band edges above.", "At a charge of +1, it has 6 O at 1.92 Å, where Sn had 6 O at 2.06 Å. At a charge of 0, with one unpaired electron and 78% of the atoms' spin on one V, it has 6 O at 1.94 to 1.97 Å, where Sn had 6 O at 2.06 Å. At a charge of −1, with two unpaired electrons and 74% of the atoms' spin on one V, it has 6 O at 1.98 to 2.02 Å, where Sn had 6 O at 2.06 Å.", "These energies put the crystal 37 meV per atom above its competing phases of other formulas, so it is taken as level with them, which narrows the chemical potentials' range or fixes them.", "At a charge of 0 the defect can capture a hole from the valence-band top, which frees 1.41 eV. The atoms then move, by 0.9 amu^½ Å in mass-weighted distance, and give 0.37 eV to phonons, so the emission peaks at 1.03 eV. Of that relaxation, 0.19 eV is the correction for the cell's size, mostly for the ions' polarisation beyond it. The motion and its forces are only those within the cell. By the forces that set off that motion, the phonons' mean energy is 66 meV. That makes the band 0.37 eV wide at half its height in the cold, and 0.40 eV at 300 K. The classical barrier to capture and the Huang–Rhys factor are too sensitive to the small forces that were left on the initial structure to be given. Any error in HSE06's gap passes into these energies. Stiff modes rule the phonons' mean energy, so a Huang–Rhys factor made from it would be a lower bound. This isn't the light of a transition within V's own d or f shells, which wasn't calculated. In our tests in GaN, this method's emission peaks were 0.15 to 0.9 eV too low.", "O₂ is taken as no richer than at 1000 K and 1 bar, and all else is at 0 K. With the Fermi level less than 0.19 eV above the valence-band top its energy is below zero, so it would form until it had pushed the Fermi level back."]}, "run_times": {"this_property": ["Our DFT code, r²SCAN single point (20 atoms, 36 k-points): 11 s on 4 vCPUs (AMD EPYC).", "Our DFT code, HSE06 single point with band energies (20 atoms, 40 k-points, bands at 2 k-points): 87 s on 16 vCPUs (AMD EPYC).", "Our DFT code, r²SCAN single point with band energies (20 atoms, 72 k-points, bands at 4 k-points): 14 s on 4 vCPUs (AMD EPYC).", "Our DFT code, r²SCAN DFPT Γ-point phonons, permittivity and Born charges with their ground state (20 atoms, 72 k-points, further k-points of its own for the field's response): 91 s on 16 vCPUs (AMD EPYC).", "pydefect, finite-size charge corrections, 15 runs: 2 to 3 s each on 4 vCPUs (AMD EPYC), summing to 31 s.", "Our DFT code, r²SCAN single point, 4 runs (80 atoms, 1 k-point): from 23 s (charged cell) to 85 s (spin-polarised, charged cell) on 4 vCPUs (Intel Xeon), summing to 3.3 min.", "Its runs, timed or not, include those on the perfect crystal, and any on an element, but not those behind its hull of competing phases."]}}